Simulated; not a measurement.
{"step": "Co(tmeda)Cl2* → Co(tmeda)Cl* + Cl*", "covered_by": "Co*, 9 in the cell, or 6.1 a nm²", "abbreviations": {"tmeda": "tetramethylethylenediamine, C6H16N2"}, "face": "CoSi₂(111)", "about": "Part of a network of reactions for the thermal atomic layer deposition of CoSi2 on itself. The slab was cut from the crystal at rev-vdW-DF2's lattice (a = 5.349 Å), and is 10.7 Å thick, with its lowest 50% of atoms held and Si outermost. In rev-vdW-DF2 it had the lowest surface energy of 18 endings of 9 low-index faces that aren't polar, each in its smallest cell, at chemical potentials midway between those of the film's equilibria with its two neighbouring solids. In rev-vdW-DF2's tests of this slab with Cl, CO and an adatom, a finer k-mesh than the energies' moved an energy of adsorption by up to 0.02 eV (1.6%), a wider cell (where the site was the same) by 0.01 eV (1.2%), and more held layers by 0.09 eV (7.5%), where the percentages are of those energies' mean size.", "method": "Plane-wave PAW DFT in our DFT code. rev-vdW-DF2 made the structures and vibrations, from starts that learned potentials proposed, and r²SCAN+rVV10, optB88-vdW and RPBE are single points on those structures. optB88-vdW is close kin to rev-vdW-DF2, so their agreement shows little. RPBE has no dispersion, so it binds large fragments too weakly, to the slab and to each other. A star marks what is adsorbed. Energies are electronic, with no zero-point energy unless they say so. PET-MAD ran with D3 dispersion. The slab is Co48Si96, with its lowest 72 atoms held, in a cell of 1.49 nm² by 30 Å, with a dipole correction. Its k-mesh is 2×2 shifted for structures and 3×3 shifted for energies, which are extrapolated from a Gaussian smearing of 0.2 eV. Each energy had a search for lower electronic states. rev-vdW-DF2's also tested for a magnet, and the other methods have spin only where it found one. But r²SCAN+rVV10, which favours magnets, was tried with spin on this layer in any case. In a bond or a structure the slab's atoms are marked (s) and the layer's (l), and z is from the slab's highest atom under the layer alone. Atoms count as bonded within 1.22 times the sum of their covalent radii plus 0.1 Å, and hollows of different stacking aren't told apart. Wavenumbers are with the slab held still, so by the reduced mass the stretch of a bond to one of its atoms is too low, by up to about half where that atom is much the lighter. The layer is held still too, so the stretch of a heavy atom's bond to one of its light atoms can be several times too low. The layer serves as the surface. Its atoms stay near their places in the lowest arrangement found in which all touch the slab, and none of the slab's moves by over about 1.8 Å. Each energy is taken against that layer alone. Whatever the equation names is added to the whole layer. Whether such a layer would form, or last at a process's temperature, isn't tested here. Each reactant and product is at its lowest found, in a cell of its own with the whole layer.", "the_layer_alone_in_rev-vdW-DF2": {"copies_by_their_bonds": {"Co to 3 Co and 4 Si": 9}}, "search": "The learned potential PET-MAD began 18 scans and 40 guesses with the bonds half made, and refined the lowest. DFT tried 3 of its lowest paths, and a lower one may exist. Moves between sites are taken to be faster than the step.", "known_errors": ["Against 15 barriers of small molecules on Ru, Rh, Ir and NiAl, derived from measurements (three are those of functionals that match molecular beams, one of them RPBE), the mean absolute error was 0.41 eV (46% of the mean size) in rev-vdW-DF2, 0.50 (55%) in r²SCAN+rVV10, 0.35 (39%) in optB88-vdW and 0.16 (18%) in RPBE. On average rev-vdW-DF2 put the 7 from the gas 0.56 eV (77%) too low, the 5 splittings on the surface 0.29 eV (31%) too low and the 3 recombinations 0.28 eV (22%) too high. In rev-vdW-DF2, 29 differences between them of over 0.2 eV (0.87 on average) were 58% off, and 86% had the right sign. So rev-vdW-DF2 missed our pass mark (0.2 eV and 25%, with differences under 50% off and 85% right in sign). RPBE met it. Trends between faces are barely tested. No measured case had a halogen, a precursor or a large ligand, or was on Mo or a silicide.", "In all 26 whole reactions that were checked against tabulated enthalpies (of metal halides, carbonyls and RuO₄), all four methods put the way from the gaseous precursor to the film too far uphill, by a mean 1.6 to 1.9 eV a molecule (47% to 57% of the mean size). Their spread doesn't show this error, and how it's shared among the steps is unknown.", "That check is of clean faces. Among spectators only two values were checked, water's binding among O on Ru and CO's barrier to burning among O on Rh (with 0.44 of a layer, against the measured 0.5), and the mean absolute error was 0.18 eV (20% of the mean size) in rev-vdW-DF2, 0.33 (37%) in r²SCAN+rVV10, 0.18 (21%) in optB88-vdW and 0.27 (30%) in RPBE. These are too few for a pass.", "A lower arrangement may exist. A fragment that is no step's reactant has seldom had such a start.", "Of 161 random states and tops on covered faces, a search twice as long from another seed found one lower by over 0.1 eV for 29 (18%), by 1.12 eV at most, and only a higher one for 25. It found one for 1 of the 2 that had none.", "In 14 random cases with no spin in the narrower cells, VASP's r²SCAN+rVV10 gave the saddles' heights over their two ends within 0.008 eV of this program's on average (1.0% of their mean size), and 0.04 eV at worst."], "outcome": "The top is a saddle that was converged on DFT's forces, with a negative curvature along its mode. DFT relaxations from its two sides gave the structures before and after it. Those could stop at 0.05 eV/Å, so either may be a shelf and no true minimum.", "top_above_the_reactants_eV": {"covered": {"rev-vdW-DF2": 0.02, "r²SCAN+rVV10": -0.01, "optB88-vdW": 0.01, "RPBE": 0.01, "range": "0.03 eV, of values near zero (0.03 eV without RPBE)"}}, "top_above_the_free_molecule_eV": {"covered": {"rev-vdW-DF2": -2.57, "r²SCAN+rVV10": -2.55, "optB88-vdW": -2.62, "RPBE": -0.45, "range": "2.17 eV, 106% of their mean size (0.07 eV without RPBE)", "signs": "agree"}, "clean": {"rev-vdW-DF2": -2.26, "r²SCAN+rVV10": -2.23, "optB88-vdW": -2.25, "RPBE": -0.23}}, "rise_of_the_top_from_the_clean_face_eV": {"rev-vdW-DF2": -0.31, "r²SCAN+rVV10": -0.33, "optB88-vdW": -0.36, "RPBE": -0.22, "range": "0.14 eV, 46% of their mean size (0.05 eV without RPBE)", "signs": "agree"}, "rates": {"about": "By transition-state theory, at kT/h over the highest in free energy of the top and the two sides, with no tunnelling, diffusion or count of equivalent paths. Where two fragments meet, a constant is per site, and is to be multiplied by both coverages. The adsorbate's atoms vibrate harmonically on a rigid slab, with imaginary modes and those under 50 cm⁻¹ raised to that, which understates the entropy of what is loosely bound. They leave out the layer's own vibrations and the entropy of its arrangements. The products apart have no energy here, so no rise to them is counted.", "°C": [200, 300, 400], "forward": {"rev-vdW-DF2_zero_point_change_to_the_top_eV": 0.0, "rev-vdW-DF2_prefactor_over_the_top_at_300_°C_per_s": "2.9e+12", "log10_rate_constant_per_s": {"rev-vdW-DF2": [12.3, 12.3, 12.4], "r²SCAN+rVV10": [12.5, 12.5, 12.5], "optB88-vdW": [12.4, 12.4, 12.4], "RPBE": [12.4, 12.4, 12.4], "range": [0.2, 0.2, 0.1], "range_without_RPBE": [0.2, 0.2, 0.1]}}, "from_the_gas": {"about": "Of an ideal gas that is trapped at every collision, and then either leaves or takes this step, on 15 sites a nm².", "collisions_per_site_and_s_at_10_Pa": [5100.0, 4700.0, 4300.0], "log10_chance_per_collision": {"rev-vdW-DF2": [0.0, 0.0, 0.0], "r²SCAN+rVV10": [0.0, 0.0, 0.0], "optB88-vdW": [0.0, 0.0, 0.0], "RPBE": [-2.9, -3.5, -4.0], "range": [2.9, 3.5, 4.0], "range_without_RPBE": [0.0, 0.0, 0.0]}}}, "in_rev-vdW-DF2": {"apart": {"Co(tmeda)Cl2*": "Co to 2 Co and 1 Si; Cl to 2 Co and 1 Si; Cl to 1 Co"}, "along_the_path": {"before": {"eV_against_the_top_on_the_structures_mesh": -0.02, "parting_Co1–Cl26_Å": 2.61, "bonded": "Co to 2 Co and 1 Si; Cl to 2 Co and 1 Si; Cl to 1 Co"}, "top": {"eV_against_the_top_on_the_structures_mesh": 0.0, "parting_Co1–Cl26_Å": 2.68, "bonded": "Co to 2 Co and 1 Si; Cl to 1 Co (×2)"}, "after": {"eV_against_the_top_on_the_structures_mesh": -0.42, "parting_Co1–Cl26_Å": 4.4, "bonded": "Co to 2 Co and 1 Si; Cl to 1 Co and 1 Si; Cl to 1 Co"}}, "at_the_top": {"bonds_to_the_slab_Å": {"Co1–Si(s)": [2.38], "Co1–Co(l)": [2.52, 2.61], "Cl26–Co(l)": [2.25], "Cl27–Co(l)": [2.23]}, "own_bonds_Å": {"Co1–N6": 2.25, "C2–N6": 1.48, "N6–C7": 1.48, "N6–C11": 1.48, "C11–C14": 1.51, "Co1–N17": 2.28, "C14–N17": 1.48, "N17–C18": 1.48, "N17–C22": 1.47, "Co1–Cl27": 2.31}, "bader_charge_e": -0.36, "bader_charges_e": {"Co1": 0.6, "C2": 0.29, "N6": -0.94, "C7": 0.29, "C11": 0.31, "C14": 0.32, "N17": -0.95, "C18": 0.29, "C22": 0.29, "Cl26": -0.54, "Cl27": -0.54}, "work_function_eV": {"the_layer_alone": 4.77, "with_it": 3.71}, "moment_of_the_cell_μB": 1.86, "wavenumbers_cm-1": "17 53 59 68 80 87 102 105 131 140 159 173 175 195 208 224 244 256 259 274 281 284 323 372 384 433 447 465 477 585 770 791 922 939 989 993 1007 1028 1056 1075 1082 1105 1140 1165 1193 1222 1225 1264 1271 1334 1367 1375 1389 1404 1412 1413 1420 1424 1430 1430 1438 1445 1448 1454 1463 2873 2877 2883 2888 2891 2897 2933 2981 2996 2998 3005 3028 3041 3044 3052 3069", "structure_Å": "Co1 0.00 0.00 2.11; C2 1.08 -0.75 4.89; H3 2.09 -0.85 4.50; H4 1.00 -1.28 5.86; H5 0.88 0.32 5.05; N6 0.11 -1.32 3.93; C7 0.48 -2.74 3.69; H8 -0.23 -3.19 2.98; H9 1.49 -2.80 3.26; H10 0.45 -3.31 4.64; C11 -1.24 -1.30 4.52; H12 -1.88 -1.99 3.94; H13 -1.21 -1.69 5.56; C14 -1.82 0.10 4.50; H15 -2.80 0.11 5.01; H16 -1.16 0.79 5.04; N17 -1.96 0.59 3.12; C18 -2.26 2.03 3.16; H19 -3.22 2.20 3.68; H20 -2.34 2.42 2.13; H21 -1.46 2.57 3.68; C22 -3.08 -0.10 2.46; H23 -2.88 -1.18 2.36; H24 -3.22 0.31 1.46; H25 -4.02 0.05 3.03; Cl26 2.56 -0.78 2.04; Cl27 0.94 2.06 2.59; Si(s) -0.71 0.10 -0.16; Co(l) 0.52 -1.71 0.33; Co(l) 0.50 1.92 0.41; Co(l) 3.67 0.07 0.27"}}, "notes": ["The two faces' tops are bound in unlike ways, so their difference includes a change of path."], "doubts": ["Some of these results are doubtful; see the notes after them."], "notes_on_the_results": {"doubts": ["In rev-vdW-DF2 1 of 4 starts of Co(tmeda)Cl2* didn't stay as they were. The lowest of those became Co(tmeda)* + 2 Cl*, 0.61 eV below the given state, which may be short-lived.", "On a rigid slab the saddle has no imaginary mode, so its lowest one is left out of the rates.", "The layer alone has a moment in r²SCAN+rVV10 that differs from rev-vdW-DF2's by over 2 μB, so that energy may include the slab's own magnetism."]}, "run_times": ["a search for a fragment's layers with the learned potential PET-MAD (179 atoms): 6,278 s on 16 vCPUs (AMD EPYC).", "anneals by molecular dynamics, and relaxations with a learned potential, and not DFT (153 atoms): 101 s on one shared H100.", "relaxations with a learned potential, and not DFT (153 atoms): 1 s on one shared H100.", "rev-vdW-DF2 relaxation of a slab in our DFT code, 4 runs (153 atoms): 255 to 503 s each on 16 vCPUs (AMD EPYC, Intel Xeon).", "rev-vdW-DF2 single point on a slab in our DFT code, with a search for lower electronic states, 3 runs (153 atoms): 82 to 1,539 s each on 16 vCPUs (AMD EPYC, Intel Xeon).", "a search for a fragment's poses with the learned potential PET-MAD (180 atoms): 2,507 s on 16 vCPUs (Intel Xeon).", "a search for a step's saddles with the learned potential PET-MAD (180 atoms): 1,931 s on 16 vCPUs (AMD EPYC).", "rev-vdW-DF2 search for a saddle and its ends in our DFT code, with the learned potential PET-MAD choosing the steps (180 atoms): 16,448 s on 16 vCPUs (Intel Xeon).", "r²SCAN+rVV10 single point on a slab in our DFT code, with a search for lower electronic states (153 atoms): 297 s on 16 vCPUs (AMD EPYC).", "optB88-vdW single point on a slab in our DFT code, with a search for lower electronic states (153 atoms): 361 s on 16 vCPUs (Intel Xeon).", "RPBE single point on a slab in our DFT code, with a search for lower electronic states (153 atoms): 279 s on 16 vCPUs (Intel Xeon).", "r²SCAN+rVV10 single point on a slab in our DFT code, with a search for lower electronic states, 2 runs (153 to 180 atoms): 686 to 5,655 s each on 32 vCPUs (AMD EPYC, Intel Xeon).", "rev-vdW-DF2 single point on a slab in our DFT code, with a search for lower electronic states (180 atoms): 409 s on 32 vCPUs (AMD EPYC).", "optB88-vdW single point on a slab in our DFT code, with a search for lower electronic states (180 atoms): 494 s on 32 vCPUs (AMD EPYC).", "RPBE single point on a slab in our DFT code, with a search for lower electronic states (180 atoms): 581 s on 32 vCPUs (AMD EPYC).", "rev-vdW-DF2 force constants of an adsorbate by finite differences in our DFT code, 5 runs (180 atoms): 1,767 to 3,181 s each on 16 vCPUs (AMD EPYC, Intel Xeon)."]}